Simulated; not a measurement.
{"formula": "La3Mg7Zn4", "space_group": "C2/m", "property": "relaxed structure and formation energy", "method": {"name": "r²SCAN", "program": "dft", "known_error": "On alloys and other crystals with few anions or none in our tests, it missed measured formation enthalpies by 0.05 eV per atom and volumes by 1.5% on average. Its competing phases and elements may have used any of our builds. Put on one zero, their energies agreed within 0.13 meV per atom in nine of ten, but about one magnetic run in fifty ended in another state."}, "notes": ["The hull is built from a list of measured and predicted phases of these elements, in the same method. Most of those were relaxed by a learned potential and then loosely by DFT, which in a few left the potential's cell as it was.", "The states at the Fermi level are averaged over about 0.1 eV.", "A label such as La1 counts that element's sites, in the structure's order.", "The formation energy is relative to double hcp La, hcp Mg and hcp Zn.", "Our list of phases has no other structure of this formula, so none was compared."], "caution": "Some of these results are doubtful; see the notes after them.", "structure": {"cell": {"a": 17.232, "b": 4.771, "c": 9.641, "beta": 123.09}, "sites": [["La", "2a", 0, 0, 0], ["La", "4i", 0.2997, 0, 0.2866], ["Mg", "2c", 0, 0, 0.5], ["Mg", "4i", 0.1598, 0, 0.4312], ["Mg", "4i", 0.3305, 0, 0.9751], ["Mg", "4i", 0.4945, 0, 0.693], ["Zn", "4i", 0.131, 0, 0.8477], ["Zn", "4i", 0.3431, 0, 0.7142]], "relaxed_in": "r²SCAN", "before_relaxation": {"source": "a calculated one from the Alexandria database", "space_group": "C2/m", "cell": {"a": 17.185, "b": 4.799, "c": 9.674, "beta": 123.09}, "sites": [["La", "2a", 0, 0, 0], ["La", "4i", 0.2995, 0, 0.2877], ["Mg", "2c", 0, 0, 0.5], ["Mg", "4i", 0.1581, 0, 0.431], ["Mg", "4i", 0.3304, 0, 0.9758], ["Mg", "4i", 0.4948, 0, 0.6917], ["Zn", "4i", 0.1314, 0, 0.8475], ["Zn", "4i", 0.3428, 0, 0.7142]]}}, "values": {"formation_energy_eV_per_atom": -0.21, "energy_above_hull_meV_per_atom": 35, "cohesive_energy_eV_per_atom": 2.33, "band_gap_eV": 0.0, "states_at_fermi_level_per_eV_per_atom": 0.69, "unenhanced_sommerfeld_coefficient_mJ_per_K2_per_mol_of_atoms": 1.62, "density_g_per_cm3": 4.24, "volume_Å3_per_atom": 23.71, "magnetic_order": "ferromagnetic", "kind_of_order_is_decided_in_this_method": false, "net_moment_μB_per_formula_unit": 0.57, "dimensions_of_bonding": 3, "is_polar": false, "nearest_neighbours_Å": {"Mg–Zn": 2.64, "La–Zn": 3.24}, "neighbours": {"La1 and La2": "6 Zn at 3.24 to 3.77 Å and 10 Mg at 3.30 to 3.76 Å", "Mg1": "2 Zn at 2.84 Å, 6 Mg (4 at 3.06 and 2 at 3.16 Å) and 4 La at 3.75 Å [cuboctahedron]", "Mg2": "3 Zn (2 at 2.75 and 1 at 2.83 Å), 3 Mg (1 at 3.16 and 2 at 3.27 Å) and 4 La (1 at 3.38, 2 at 3.39 and 1 at 3.52 Å)", "Mg3": "4 Zn (1 at 2.64, 2 at 2.79 and 1 at 2.95 Å), 1 Mg at 2.97 Å and 5 La (2 at 3.30, 1 at 3.32 and 2 at 3.68 Å)", "Mg4": "3 Zn (1 at 2.73 and 2 at 3.10 Å), 5 Mg (1 at 2.97, 2 at 3.06 and 2 at 3.27 Å) and 4 La (1 at 3.44, 1 at 3.50 and 2 at 3.76 Å)", "Zn1": "6 Mg at 2.79 to 3.10 Å and 4 La (2 at 3.24, 1 at 3.30 and 1 at 3.60 Å)", "Zn2": "5 Mg at 2.64 to 2.83 Å and 4 La (2 at 3.42 and 2 at 3.53 Å)"}, "lowest_mixture_of_other_formulas": [{"formula": "LaMgZn2", "space_group": "Fm-3m", "share_of_atoms": 0.571, "formation_energy_eV_per_atom": -0.341, "structure_is_from": "the Materials Project"}, {"formula": "La2Mg17", "space_group": "P6_3/mmc", "share_of_atoms": 0.247, "formation_energy_eV_per_atom": -0.093, "structure_is_from": "the Materials Project"}, {"formula": "LaMg3", "space_group": "Fm-3m", "share_of_atoms": 0.182, "formation_energy_eV_per_atom": -0.152, "structure_is_from": "the Materials Project"}], "energy_above_that_mixture_meV_per_atom": 35}, "notes_on_the_results": {"notes": ["DFT reaches this structure both by itself and after a learned potential has taken the relaxation's first steps. No distortion of lower symmetry was looked for, except any that an order of spins or orbitals brings, so the crystal may be unstable against one.", "The magnetic order is undecided, since no order with opposed spins was tried. DFT often gives a metal weak moments that the real one lacks, so this one's may not be real."]}, "run_times": {"relaxation_and_ground_state": ["The learned potential PET-MAD, first guess at the structure, which DFT may not use (14 atoms): 14 s on 4 vCPUs (AMD EPYC).", "r²SCAN single point, 3 runs (14 atoms): from 22 s (96 k-points, light settings) to 35 s (36 k-points, spin-polarised) on 4 vCPUs (AMD EPYC), summing to 91 s.", "r²SCAN single point, 4 runs (14 atoms): from 10 s (96 k-points, spin-polarised, light settings) to 69 s (288 k-points, spin-polarised) on 16 vCPUs (AMD EPYC), summing to 1.9 min.", "r²SCAN relaxation, 3 runs (14 atoms, spin-polarised): from 18 s (48 k-points, 3 steps) to 69 s (135 k-points, 7 steps) on 16 vCPUs (AMD EPYC), summing to 1.9 min.", "r²SCAN single point with band energies (14 atoms, 288 k-points, bands at 218 k-points, spin-polarised): 78 s on 16 vCPUs (AMD EPYC).", "Together these used 88 vCPU-minutes."]}}